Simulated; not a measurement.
{"formula": "Ba2Ni4Ga3Ge", "space_group": "P-4m2", "property": "optical response and colour of a metal", "method": {"name": "r²SCAN", "program": "dft", "known_error": "In our tests on 21 metals, its reflectance near 633 nm missed the measured one by 4 percentage points in the median, but by 19 to 28 in copper, TiN and AuAl₂, and in an earlier test by 38 in VN."}, "notes": ["The spectrum is that of independent particles, without local fields or spin–orbit coupling. The free electrons' damping isn't calculated, but taken as 0.1 eV. The transitions between bands are smeared by 0.1 eV, and their lifetimes, which would smooth peaks and dips, are left out.", "A reflectance is a flat surface's at normal incidence, and the colour is that of its mirror reflection in daylight. They and ε are means over polarisations. The film is free-standing and has that mean ε, and the sunlight is AM1.5G. The sphere is far smaller than the wavelength, and a value for a range is a mean over photon energy.", "The lowest plasmon is taken as the first energy at which ε₁ rises through zero with an ε₂ under 2, or under 5 if that zero is sharp. The strongest peak of energy loss can lie far higher. Over 8 eV ε₁ often grazes zero, so the plasmon can be many eV wide, and another zero could have counted. Its energy hasn't been tested against measurement."], "structure": {"cell": {"a": 4.248, "c": 11.074}, "sites": [["Ba", "2g", 0, 0.5, 0.2495], ["Ni", "1a", 0, 0, 0], ["Ni", "1b", 0.5, 0.5, 0], ["Ni", "2g", 0, 0.5, 0.5995], ["Ga", "1c", 0.5, 0.5, 0.5], ["Ga", "2g", 0, 0.5, 0.9049], ["Ge", "1d", 0, 0, 0.5]], "relaxed_in": "r²SCAN", "starting_structure": "a guess, made by putting other elements into a known structure and scaling its cell"}, "values": {"unscreened_plasma_energy_of_free_electrons_eV": 4.17, "least_unscreened_plasma_energy_over_polarisations_eV": 2.49, "polarisation_of_plasmon_and_onset": "across c", "lowest_plasmon_eV": 11.6, "interband_onset_eV": null, "reflectance_percent": {"450 nm": 43, "550 nm": 53, "633 nm": 60, "650 nm": 61}, "permittivity_at_633_nm": {"ε1": -6.9, "ε2": 12}, "interband_ε2": {"0.5 eV": 48, "0.75 eV": 43, "1 eV": 31, "1.25 eV": 22, "1.5 eV": 20, "2 eV": 11, "3 eV": 6.8, "5 eV": 5.3}, "plasmonic_quality_−ε1/ε2_at_633_nm": 0.59, "colour_CIELAB": {"L*": 78, "a*": 0, "b*": 10, "C*": 10}, "sunlight_absorbed_by_an_opaque_piece_percent": 39, "daylight_through_a_10_nm_film_percent": 38, "width_of_hyperbolic_range_eV": 0.0, "absorption_of_a_small_sphere_in_water_um2_per_um3": {"400 to 700 nm": 28, "700 to 1350 nm": 6.0}, "mean_interband_ε2_from_800_to_2500_nm": 31}, "ground_state": {"method": "r²SCAN", "program": "dft", "energy_above_hull_meV_per_atom": 156, "magnetic_order": "none"}, "notes_on_the_results": {"notes": ["The free electrons' plasma energy is 4.17 eV (4.8 across c and 2.5 along c). The plasmon is given for light polarised across c, where the crystal conducts best. That polarisation's ε₁ first rises through zero at 3.18 eV, but with an ε₂ of 7.1 that is too damped to count as a plasmon. The lowest zero that is sharp, or has little loss, is the plasmon at 11.60 eV.", "Up to 8 eV, the mean ε₂ of the transitions between bands has local peaks of 8.9 at 3.4 eV and 5.5 at 7.0 eV. For light polarised across c, the ε₂ of the transitions between bands is already over 1 at 0.3 eV, the lowest energy that is looked at, so no onset is given. A clear window, in which it stays under 1 just above the plasmon, is looked for only where the plasmon lies under 5 eV.", "At 633 nm, depending on the polarisation, it reflects 62% across c and 56% along c, a contrast of 6 points.", "Between 0.5 and 5 eV, a small sphere of it in water absorbs with its most prominent peak at 3.76 eV, where its cross-section for each volume is 56 μm² per μm³ and ε is −1.6 + 5.5i for the polarisation that absorbs most. By 5 eV that cross-section has risen further, to 77. The sphere's plasmon needs ε₁ near −3.5 and a small ε₂.", "From 4.93 eV to 7.06 eV, ε₁ is negative for one polarisation and positive for another, and that is the widest of several such stretches. But to count as hyperbolic it has to be larger in size than ε₂ in both, and no such range is 0.05 eV wide. Within that stretch it comes nearest at 5.66 eV, where ε is −0.90 + 4.6i across c and 0.83 + 4.2i along c."]}, "run_times": {"this_property": ["r²SCAN single point with independent-particle optics (10 atoms, 294 k-points, 147-point k-mesh for the optics, 164 bands, k·p interpolation between the k-points): 2.4 min on 4 vCPUs (AMD EPYC)."]}}